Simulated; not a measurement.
{"film": "Ru", "face": "Ru(10-11)", "precursor": "RuCp2", "co_reactants": ["O2"], "abbreviations": {"CpH": "cyclopentadiene, C5H6", "Cp": "cyclopentadienyl, C5H5"}, "about": "A calculated cycle of thermal atomic layer deposition (ALD), in growth on one face of the film itself, so it says nothing of nucleation on another material. Its values are calculated, and use a measurement only where they say so. The precursor and the process may never have been tried, and volatility wasn't calculated. * marks an adsorbed species, (g) a gas and (s) a solid. Formulas show which atoms are joined, and no multiple bonds.", "caveat": "In rev-vdW-DF2's tests of this slab with Cl, CO and an adatom, a finer k-mesh than the energies' moved an energy of adsorption by up to 0.02 eV (1.0%), a wider cell (where the site was the same) by 0.008 eV (0.4%), and more held layers by 0.09 eV (4.8%), where the percentages are of those energies' mean size.", "series": ["Thermal ALD on Ru(10-11) with O2, in which the metal's precursor changes", "Thermal ALD on Ru(10-11) from RuCp2, in which the co-reactant changes", "Thermal ALD from RuCp2 and O2, in which the film or its face changes"], "conditions": "RuCp2 at 10 Pa for 2 s, then O2 at 100 Pa for 10 s, each followed by 5 s in vacuum.", "method": {"slab": "The slab was cut from the crystal at rev-vdW-DF2's lattice (a = 2.711, c = 4.276 Å), and is 6.5 Å thick, with its lowest 50% of atoms held. In rev-vdW-DF2 its surface energy is 10% above that of the lowest face that was tried, (0001).", "dft": "Plane-wave PAW DFT in our DFT code. Each adsorbed fragment and each step was calculated alone on a slab about 11 to 14 Å wide. Learned potentials proposed poses and paths, and rev-vdW-DF2 gave the structures and the adsorbates' harmonic vibrations. r²SCAN+rVV10, optB88-vdW and RPBE are single points on those. optB88-vdW is close kin to rev-vdW-DF2, so their agreement shows little. RPBE has no dispersion, and can leave a molecule unbound on those structures, which acts as a false barrier to its landing, so its kinetics means little for bulky precursors.", "network": "The steps were listed by rule: the loss of each ligand, the scissions of small fragments, chosen transfers of H and of ligands, and the ways to volatile products. A step outside that list may be faster. A metal complex or silane that any of our cycles doses is taken only in the pose in which it lands, even where a step makes it on the face. Some have a form that is lower by 0.2 to about 2 eV, so such a step can be far too slow. A larger ligand breaks down only by the one or two routes that a rough search with the learned potential PET-MAD found easiest, and takes H in one order. That choice matters: for one Ru precursor, adding other cycles' carbon fragments cut the growth 7 to 600 times, and the precursor's own deposition thousands of times.", "rates": "Harmonic transition-state theory, on the adsorbates' own modes less a saddle's lowest, with those under 50 cm⁻¹ raised to that, and ideal gases with their full entropy. There's no tunnelling, and equivalent paths count once. Diffusion and a molecule's landing in its adsorbed state are assumed to have no barrier. An atom joins or leaves a solid, with no barrier, as a bare adatom. On a flat face a lone one usually lies well above the solid, so the last ligand may leave more easily at a real step or island. A metal atom can also do so with one of the face's O, as at a kink, and in a further run with one halogen. Either can give etching, which may or may not be real. Where DFT's layers of a compound film's own elements, or of Al or Zn, gather into islands, atoms also pass straight between those and the solids, which can speed etching as well as growth, though a step's values are a lone adatom's. Other atoms first have to leave theirs.", "simulation": "Our own mean-field rate equations, with 15 sites a nm² and nothing fitted to measurements, ran from the clean face for up to 100 cycles. Residues can go on building up for thousands, so even a growth that isn't marked as still changing may later fall, or stop. By-products never return, one with a metal, Si or B but no C or H leaves no faster than its vapour pressure in that functional allows (where it isn't also a reactant, and the calculated solids and 100 Pa of O2 can make it up; RPBE's is often many powers of ten above the others', and can give false etching), and the face keeps its structure. In a cycle, residues stay on top and block the face, and a solid that their chemical potentials favour is only noted. The precursor was also run by itself, on the steps that all its cycles on this face share, and once more with its metal's carbides, nitrides, oxides and phosphides free to grow and one atomic layer of the film within reach. Any carbon of its own can also become graphite, with no barrier, in a third such run, and in no other. In those three its own O, and its N except on a nitride, are crowded as its other fragments are. No other solid has a surface of its own, so the model can miss the growth of an oxide that ends a real window. The cycles ended sooner only where they repeated exactly, or were very slow to integrate. Any others are marked as still changing if their deposit varied by over 5% plus 0.005 atoms a nm² in the last 30, unless they swing. A swing's mean can depend on the time steps. Bare foreign adatoms that are under 1e-20 a site name no solid, unless the face also holds islands of them, or bare carbon chains.", "crowding": "A fragment's binding weakens as in DFT's layers of it, or of one with the same two or more atoms other than H, and steeply beyond the densest, which a small cell can make too sharp for a large ligand. Any other, and NH3, is raised by the layer's spreading pressure times its van der Waals footprint, and if it's volatile by at most its binding. Any attraction in DFT's layers is left out, unless single atoms gather into islands. A gas with a calculated vapour pressure counts as volatile above 1e-4 Pa, a sharp switch that can itself start or stop the growth. Only this cycle's own layers lend their curves, so another cycle on this face may crowd the same fragment differently. A molecule that may lie on top of the layer takes almost no room, so one that evaporates slowly can pile up past a layer. A metal complex's saddle is raised as its reactants are, and any other by the mean of its two sides. There are no hydrogen bonds between unlike species, so NH3 and H2O are hindered too much. In 5678 of our rev-vdW-DF2 calculations of a fragment or a saddle in a layer of another, made after this rule was chosen, the mean rise was 0.52 eV, and 0.80 eV by this rule, whose mean error was 0.50 eV (77% of the rises' mean size). 40% of those layers were of O, CO, Cl or F, and 75% on pure metals. A full layer can jam, since a step's products need their whole size in it, which can give a false lack of growth. Growth can be very sensitive to those sizes: making one residue 7% smaller cut one cycle's a hundredfold, and giving fragments that differ only in H their own sizes, in place of one, moved some onsets by over 200 K, in several functionals alike. The model also assumes that H crowds only H, that bare metal atoms crowd only each other, that a co-reactant's own O, N, halogen, Si, B, Al or Zn species crowd only each other (but for O beside a halide or oxide precursor), and that all the rest crowd each other. In DFT's layers those groups do crowd each other. The assumption stands in for a real layer's defects and for reactions on top of it, so the groups' amounts can add up to more than a real face holds. One further run has a single group. Where a layer was calculated in two cells, and its lone fragment binds more strongly in the wider one than in the narrower, that gain is left out, as is any smaller repulsion. Here an adsorbed metal atom with two or more O and nothing else is crowded as those O are, since by its footprint it would take the place of a layer of O. DFT's few cells of such oxides among O crowd them less than that, so their escape may be underestimated."}, "checks_against_measurements": ["This model missed our pass mark against published processes (70% of each outcome right, and temperatures within 50 K, better than guessing their median and 75% in order). So did an earlier version, whose cases guided its changes. It ran at its own doses, on flat faces, and is fitted to no case, but wasn't built blind to any. Growth counted, self-limited or not, at any temperature that the paper tried, unless one foreign solid stayed favoured. The figures are rev-vdW-DF2's. Its new cases are too few for a pass. Of 6 processes that grew the metal, it grew it in 3, but all of those are just old cases with one more dose. In 6 that grew an oxide or a nitride, it grew no metal, but nothing else either. For 7 precursors, its temperatures of decomposition were a mean 219 K from the published ones (42% of the absolute temperature; +162 K with its sign), or 120 K (23%; +40 K) if their carbon can become graphite, against 85 K for guessing their median. Many of the published ones are only upper bounds, and one is disputed. On the old cases, which are no test of the changes, it grew the metal in 19 of the 24 that did (RPBE in 4, and rev-vdW-DF2 in 2 if every adsorbate crowds every other), and wrongly in 3 of the 11 that didn't. It was off by 78 K (16%; +58 K) in 18 lowest reported temperatures of growth, against 47 K for guessing, and by 267 K (50%; +255 K) in 8 of decomposition, or 126 K (24%; +37 K) with graphite, against 86 K. Temperatures outside 50 to 650 °C count as those ends, and without graphite 9 of the 15 precursors didn't decompose below 650 °C. Most of the processes that grew the metal burn the ligands of Ru, Rh or Ir, and none confirms the model's growth from a chloride, or of a silicide or an aluminide.", "The model also missed our pass mark on published processes for Co, Cu, Ni, Pt, W and four nitrides, with no silicide or aluminide among them. They were listed beforehand, but the model was then changed after runs on closely related cycles, and a few weren't calculated. In rev-vdW-DF2 it grew the metal in 13 of 15 that did (7 if every adsorbate crowds every other, and 4 in RPBE), though two of those were only a Cu precursor's own decomposition. The count stayed at 13 until more of nitrogen's steps were added, which made it 14, but that came after these results had been seen, so the gain is no test. It grew the metal in just 2 of 12 more that had been set aside as poorer tests. It grew a conducting nitride in 2 of 10 that did, and only from 450 °C. Of 28 that gave an oxide, another nitride or nothing, it wrongly grew the conductor in 11 (4 with that crowding), and nothing in 14. With O₂ or O₃ as the only co-reactant, all 12 processes of Co, Cu, Ni and W really gave oxides, but it gave the metal in 7. It was off by a mean 122 K (23% of the absolute temperature; +89 K with its sign) in 11 lowest reported temperatures of growth, most of all on the nitrides, against 79 K for guessing their median. In 11 temperatures of decomposition, many only bounds and none on Cu or Ni, it was off by 264 K (51%; +264 K), or 135 K (26%; +84 K) with graphite, against 66 K. Those figures count as 650 °C the 2 that didn't grow below that, and the 7 that didn't decompose (1 with graphite).", "Against the tabulated enthalpies of 26 whole reactions of 12 precursors (halides, carbonyls and RuO₄), for each molecule of precursor, the mean absolute error was 1.57 eV (47% of the mean size) in rev-vdW-DF2, 1.59 (47%) in r²SCAN+rVV10, 1.94 (57%) in optB88-vdW and 1.76 (52%) in RPBE. Every one was too far uphill in every method, so the methods' spread doesn't show this error. VASP repeated three of them in all but RPBE, and was a further 0.05 to 0.36 eV uphill (2% to 13% of the error). In rev-vdW-DF2, 93 differences between them of over 0.3 eV (5.1 on average) were 15% off, and 95% had the right sign. So rev-vdW-DF2 missed our pass mark (0.5 eV and 15%). For 3 that burn two precursors' ligands, the mean absolute error was 5.53 eV (8.9% of the mean size) in rev-vdW-DF2, 4.46 (7.1%) in r²SCAN+rVV10, 5.67 (9.1%) in optB88-vdW and 4.88 (7.8%) in RPBE. So rev-vdW-DF2 missed our pass mark (the same).", "Against 15 barriers of small molecules on Ru, Rh, Ir and NiAl, derived from measurements (three are those of functionals that match molecular beams, one of them RPBE), the mean absolute error was 0.41 eV (46% of the mean size) in rev-vdW-DF2, 0.50 (55%) in r²SCAN+rVV10, 0.35 (39%) in optB88-vdW and 0.16 (18%) in RPBE. On average rev-vdW-DF2 put the 7 from the gas 0.56 eV (77%) too low, the 5 splittings on the surface 0.29 eV (31%) too low and the 3 recombinations 0.28 eV (22%) too high. In rev-vdW-DF2, 29 differences between them of over 0.2 eV (0.87 on average) were 58% off, and 86% had the right sign. So rev-vdW-DF2 missed our pass mark (0.2 eV and 25%, with differences under 50% off and 85% right in sign). RPBE met it. Trends between faces are barely tested. No measured case had a halogen, a precursor or a large ligand, or was on Mo or a silicide.", "Against 9 binding energies of H, O and small molecules on Ru, Rh and Ir, derived from measurements, the mean absolute error was 0.33 eV (29% of the mean size) in rev-vdW-DF2, 0.49 (43%) in r²SCAN+rVV10, 0.33 (29%) in optB88-vdW and 0.29 (25%) in RPBE. In rev-vdW-DF2, all of them were too strong. RPBE's error is mostly that of NH₃ and two alkanes, which it binds too weakly or not at all. In rev-vdW-DF2, 7 differences between them of over 0.2 eV (0.61 on average) were 25% off, and 100% had the right sign. So rev-vdW-DF2 missed our pass mark (0.2 eV and 25%, with differences under 50% off and 85% right in sign). Trends between faces are barely tested. No measured case had a halogen, a precursor or a large ligand, or was on Mo or a compound."], "this_network": {"fragments": 81, "steps": {"with a saddle": 136, "with no saddle on their lowest proposed path": 2, "with an estimated top": 5}, "layers": 12}, "how_steps_are_given": "Each functional's list is the reaction energy and the barrier (electronic, in eV), and log10 of the rate constant per second at 200, 300 and 400 °C. All are for the bare face, and count from reactants that lie apart, so crowding changes them. A rate is the constant times each reactant's coverage, and a landing's is for one site at its dose's pressure. The bonds and the prefactor are rev-vdW-DF2's, and the prefactor goes with the electronic barrier at 300 °C. The lists of fastest steps rank only scissions, chosen transfers and desorption, and not additions or most other reverse steps, which may be faster.", "cycle": {"simulation": "rev-vdW-DF2's at 325 °C", "outcome": "self-limited growth", "its last cycle's balance for each Ru atom, to two figures, without traces but with side reactions, which an endless supply of gas can make huge": "RuCp2(g) + 11 O2(g) → Ru(s) + 9.4 CO2(g) + 0.64 CO(g) + 2.5 H2(g) + 2.5 H2O(g)", "route": "One closed route along that cycle's net flows, for one unit of Ru. Others run beside it, so its net reaction needn't be the balance.", "net": {"reaction": "RuCp2(g) + 45/4 O2(g) → Ru(s) + 10 CO2(g) + 5/2 H2(g) + 5/2 H2O(g)", "electronic energy, and free energy at 200, 300 and 400 °C with each gas at 1 bar, in eV": {"rev-vdW-DF2": [-46.68, -48.23, -48.53, -48.85], "r²SCAN+rVV10": [-45.98, -47.53, -47.83, -48.15], "optB88-vdW": [-46.9, -48.44, -48.75, -49.07], "RPBE": [-45.9, -47.44, -47.75, -48.07]}, "agreement": "The functionals agree on the sign at 300 °C, where they differ by up to 1.00 eV, or 2% of its mean size.", "by_other_methods": {"about": "Enthalpy at 298 K, partly from measurement. The gases and the solid's free atoms are in each method, in Gaussians, with rev-vdW-DF2's vibrations. The atoms condense by their elements' measured enthalpies of sublimation (CRC Handbook, 2000), and a compound forms from its elements in rev-vdW-DF2. It has no spin–orbit coupling, whose lowering of a heavy atom would put deposition further downhill. No rate or simulation uses it. Against the tabulated enthalpies of 12 reductions of gaseous halides and oxides by H₂, the mean absolute error was 0.46 eV (20% of the mean size) in ωB97M-V, 0.55 (23%) in ωB97M(2) and 0.35 (15%) in CCSD(T). So ωB97M-V missed our pass mark (0.5 eV and 15%). On the 26 reactions by which the slabs' methods were checked, the mean absolute error was 0.72 eV (21% of the mean size) in ωB97M-V, 0.85 (25%) in ωB97M(2) and 0.32 (9.4%) in CCSD(T). On the 3 that burn ligands, the mean absolute error was 1.68 eV (2.7% of the mean size) in ωB97M-V, 1.68 (2.7%) in ωB97M(2) and 0.32 (2.1%) in CCSD(T) (on the 1 that gave a value). No scored case had Rh or Ir.", "enthalpy_at_25_°C_eV": {"CCSD(T)": -49.04, "ωB97M-V": -48.48, "ωB97M(2)": -48.17}}}, "doses": [{"dose": "RuCp2", "sum": "RuCp2(g) → Ru(s) + 5/2 CCHCHC* + 5/2 H2(g)", "steps": [{"step": "RuCp2(g) → RuCp2*", "rev-vdW-DF2": [-1.32, 0.0, 3.7, 3.7, 3.6], "r²SCAN+rVV10": [-1.63, 0.0, 3.7, 3.7, 3.6], "optB88-vdW": [-1.25, 0.0, 3.7, 3.7, 3.6], "RPBE": [0.31, 0.31, -3.1, -2.4, -1.9]}, {"step": "RuCp2* → Ru(cyclo[CCHCHCHCH])(Cp)* + H*", "rev-vdW-DF2": [-3.0, 0.38, 10.4, 10.9, 11.2], "r²SCAN+rVV10": [-3.18, 0.38, 10.5, 10.9, 11.2], "optB88-vdW": [-2.92, 0.46, 9.6, 10.2, 10.6], "RPBE": [-2.24, 0.53, 8.9, 9.6, 10.1], "bonds_at_the_saddle": "C–H 1.55 Å", "log10_prefactor": 14.2}, {"step": "Ru(cyclo[CCHCHCHCH])(Cp)* → Ru(Cp)* + cyclo[CCHCHCHCH]*", "rev-vdW-DF2": [-0.05, 0.61, 7.0, 8.0, 8.7], "r²SCAN+rVV10": [-0.06, 0.65, 6.6, 7.7, 8.4], "optB88-vdW": [-0.01, 0.65, 6.5, 7.6, 8.4], "RPBE": [-0.11, 0.68, 6.2, 7.4, 8.2], "bonds_at_the_saddle": "Ru–C 2.63 Å", "log10_prefactor": 13.3}, {"step": "Ru(Cp)* → Ru* + (Cp)*", "note": "Its top is the highest of several saddles.", "rev-vdW-DF2": [-0.21, 4.6, 5.9, 6.8], "r²SCAN+rVV10": [-0.23, 4.7, 5.9, 6.8], "optB88-vdW": [-0.03, 3.7, 5.1, 6.1], "RPBE": [0.5, 1.37, -2.0, 0.4, 2.1], "bonds_at_the_saddle": "Ru–C 2.92 Å", "log10_prefactor": 12.4}, {"step": "(Cp)* → cyclo[CCHCHCHCH]* + H*", "rev-vdW-DF2": [0.01, 0.65, 7.5, 8.5, 9.2], "r²SCAN+rVV10": [-0.04, 0.68, 7.2, 8.2, 9.0], "optB88-vdW": [0.06, 0.69, 7.1, 8.1, 8.9], "RPBE": [0.04, 0.68, 7.2, 8.2, 9.0], "bonds_at_the_saddle": "C–H 1.65 Å", "log10_prefactor": 14.2}, {"step": "cyclo[CCHCHCHCH]* → CHCHCHCCH*", "times": "2", "rev-vdW-DF2": [-0.46, 0.46, 8.4, 9.3, 9.8], "r²SCAN+rVV10": [-0.54, 0.48, 8.2, 9.1, 9.7], "optB88-vdW": [-0.4, 0.49, 8.1, 9.0, 9.6], "RPBE": [-0.42, 0.47, 8.4, 9.2, 9.8], "bonds_at_the_saddle": "C–C 1.89 Å", "log10_prefactor": 13.3}, {"step": "CHCHCHCCH* → CHCCHCHC* + H*", "times": "2", "rev-vdW-DF2": [-0.4, 0.37, 10.4, 10.9, 11.3], "r²SCAN+rVV10": [-0.46, 0.38, 10.2, 10.8, 11.2], "optB88-vdW": [-0.36, 0.38, 10.2, 10.8, 11.2], "RPBE": [-0.41, 0.36, 10.4, 11.0, 11.4], "bonds_at_the_saddle": "C–H 1.61 Å", "log10_prefactor": 14.2}, {"step": "CHCCHCHC* → CCHCHC* + CH*", "times": "2", "rev-vdW-DF2": [-1.01, 0.57, 7.2, 8.2, 9.0], "r²SCAN+rVV10": [-1.15, 0.56, 7.3, 8.3, 9.0], "optB88-vdW": [-0.9, 0.65, 6.3, 7.5, 8.3], "RPBE": [-0.92, 0.62, 6.7, 7.8, 8.5], "bonds_at_the_saddle": "C–C 1.89 Å", "log10_prefactor": 13.2}, {"step": "CH* → C* + H*", "rev-vdW-DF2": [-0.12, 0.9, 5.1, 6.6, 7.6], "r²SCAN+rVV10": [-0.23, 0.88, 5.3, 6.8, 7.8], "optB88-vdW": [-0.03, 1.01, 4.0, 5.7, 6.8], "RPBE": [-0.03, 0.97, 4.4, 6.0, 7.1], "bonds_at_the_saddle": "C–H 1.47 Å", "log10_prefactor": 14.5}, {"step": "CH* + C* → CHC*", "rev-vdW-DF2": [1.05, 1.58, -3.8, -0.8, 1.3], "r²SCAN+rVV10": [1.2, 1.72, -5.2, -2.0, 0.2], "optB88-vdW": [0.97, 1.55, -3.5, -0.6, 1.4], "RPBE": [0.96, 1.52, -3.1, -0.3, 1.7], "bonds_at_the_saddle": "C–C 1.92 Å", "log10_prefactor": 13.1}, {"step": "2 CHC* → CCHCHC*", "times": "1/2", "rev-vdW-DF2": [-0.2, 1.27, -0.8, 1.6, 3.3], "r²SCAN+rVV10": [-0.11, 1.41, -2.3, 0.4, 2.2], "optB88-vdW": [-0.28, 1.22, -0.3, 2.0, 3.6], "RPBE": [-0.21, 1.32, -1.3, 1.1, 2.9], "bonds_at_the_saddle": "C–C 2.02 Å", "log10_prefactor": 12.8}, {"step": "2 H* → H2*, with no saddle by assumption", "times": "5/2", "note": "Many starts of H2* fell apart as they relaxed on the learned potential PET-MAD, so the simulation lets it split and rejoin with no saddle, beside any path that has one. DFT didn't test that.", "reaction_energy_eV": {"rev-vdW-DF2": 0.81, "r²SCAN+rVV10": 0.92}}, {"step": "H2* → H2(g)", "times": "5/2", "rev-vdW-DF2": [0.53, 0.53, 9.0, 9.9, 10.5], "r²SCAN+rVV10": [0.68, 0.68, 7.4, 8.6, 9.4], "optB88-vdW": [0.47, 0.47, 9.6, 10.4, 10.9], "RPBE": [0.32, 0.32, 11.3, 11.8, 12.1], "log10_prefactor": 14.6}, {"step": "Ru* → Ru(s)", "reaction_energy_eV": {"rev-vdW-DF2": -0.82, "r²SCAN+rVV10": -0.86, "optB88-vdW": -0.75, "RPBE": -0.7}}]}, {"dose": "O2", "sum": "5/2 CCHCHC* + 45/4 O2(g) → 10 CO2(g) + 5/2 H2O(g)", "steps": [{"step": "CCHCHC* → 2 CHC*", "times": "5/2", "rev-vdW-DF2": [0.2, 1.47, -1.1, 1.5, 3.4], "r²SCAN+rVV10": [0.11, 1.52, -1.6, 1.1, 3.0], "optB88-vdW": [0.28, 1.5, -1.4, 1.2, 3.1], "RPBE": [0.21, 1.53, -1.7, 1.0, 2.9], "bonds_at_the_saddle": "C–C 2.02 Å", "log10_prefactor": 14.5}, {"step": "O2(g) → O2*", "times": "45/4", "rev-vdW-DF2": [-2.42, 0.0, 5.2, 5.1, 5.1], "r²SCAN+rVV10": [-2.37, 0.0, 5.2, 5.1, 5.1], "optB88-vdW": [-2.47, 0.0, 5.2, 5.1, 5.1], "RPBE": [-1.76, 0.0, 5.2, 5.1, 5.1]}, {"step": "O2* → 2 O*, with no saddle by assumption", "times": "45/4", "note": "Many starts of O2* fell apart as they relaxed on the learned potential PET-MAD, so the simulation lets it split and rejoin with no saddle, beside any path that has one. DFT didn't test that.", "reaction_energy_eV": {"rev-vdW-DF2": -3.86, "r²SCAN+rVV10": -4.11, "optB88-vdW": -3.81, "RPBE": -3.61}}, {"step": "CHC* + O* → CHCO*", "times": "5", "rev-vdW-DF2": [0.94, 1.72, -5.5, -2.3, -0.1], "r²SCAN+rVV10": [0.98, 1.86, -7.0, -3.6, -1.1], "optB88-vdW": [0.91, 1.64, -4.6, -1.6, 0.6], "RPBE": [0.93, 1.72, -5.6, -2.4, -0.1], "bonds_at_the_saddle": "C–O 1.89 Å", "log10_prefactor": 12.8}, {"step": "CHCO* → CO* + CH*", "times": "5", "rev-vdW-DF2": [-1.21, 0.44, 8.9, 9.8, 10.3], "r²SCAN+rVV10": [-1.23, 0.53, 8.0, 9.0, 9.6], "optB88-vdW": [-1.2, 0.41, 9.2, 10.0, 10.5], "RPBE": [-1.37, 0.18, 11.7, 12.1, 12.3], "bonds_at_the_saddle": "C–C 1.73 Å", "log10_prefactor": 13.6}, {"step": "CH* + O* → HCO*", "times": "5", "rev-vdW-DF2": [1.33, 1.9, -7.3, -3.7, -1.2], "r²SCAN+rVV10": [1.44, 2.04, -8.8, -5.0, -2.3], "optB88-vdW": [1.26, 1.81, -6.4, -3.0, -0.6], "RPBE": [1.3, 1.89, -7.3, -3.7, -1.2], "bonds_at_the_saddle": "C–O 1.90 Å", "log10_prefactor": 12.9}, {"step": "HCO* → CO* + H*", "times": "5", "rev-vdW-DF2": [-0.67, 0.53, 9.0, 9.8, 10.4], "r²SCAN+rVV10": [-0.71, 0.48, 9.5, 10.3, 10.8], "optB88-vdW": [-0.6, 0.59, 8.3, 9.2, 9.9], "RPBE": [-0.81, 0.52, 9.1, 9.9, 10.5], "bonds_at_the_saddle": "C–H 1.49 Å", "log10_prefactor": 14.5}, {"step": "CO* + O* → CO2*", "times": "10", "rev-vdW-DF2": [1.28, 1.52, -3.3, -0.5, 1.5], "r²SCAN+rVV10": [1.24, 1.58, -4.0, -1.0, 1.0], "optB88-vdW": [1.27, 1.46, -2.7, 0.1, 2.0], "RPBE": [1.4, 1.51, -3.2, -0.4, 1.6], "bonds_at_the_saddle": "C–O 1.68 Å", "log10_prefactor": 12.9}, {"step": "CO2* → CO2(g)", "times": "10", "rev-vdW-DF2": [0.86, 0.86, 7.4, 9.0, 10.1], "r²SCAN+rVV10": [1.14, 1.14, 4.4, 6.5, 8.0], "optB88-vdW": [0.79, 0.79, 8.1, 9.6, 10.6], "RPBE": [-0.15, 0.0, 13.0, 13.1, 13.1], "log10_prefactor": 16.5}, {"step": "H* + O* → OH*", "times": "5", "rev-vdW-DF2": [0.59, 1.33, -0.3, 2.1, 3.8], "r²SCAN+rVV10": [0.61, 1.43, -1.4, 1.2, 3.0], "optB88-vdW": [0.55, 1.32, -0.2, 2.1, 3.8], "RPBE": [0.6, 1.34, -0.4, 2.0, 3.7], "bonds_at_the_saddle": "O–H 1.35 Å", "log10_prefactor": 13.8}, {"step": "2 OH* → H2O* + O*", "times": "5/2", "rev-vdW-DF2": [0.23, 0.61, 6.4, 7.5, 8.3], "r²SCAN+rVV10": [0.36, 0.72, 5.2, 6.5, 7.4], "optB88-vdW": [0.21, 0.56, 6.9, 7.9, 8.6], "RPBE": [-0.07, 0.46, 8.0, 8.8, 9.4], "bonds_at_the_saddle": "O–H 1.05 Å, H–O 1.48 Å", "log10_prefactor": 12.8}, {"step": "H2O* → H2O(g)", "times": "5/2", "rev-vdW-DF2": [0.65, 0.65, 8.6, 9.6, 10.3], "r²SCAN+rVV10": [0.78, 0.78, 7.3, 8.5, 9.4], "optB88-vdW": [0.66, 0.66, 8.5, 9.6, 10.2], "RPBE": [0.26, 0.26, 12.8, 13.1, 13.1], "log10_prefactor": 15.4}]}]}, "competing_reactions": {"fastest_steps_of_each_reactant_and_ligand": {"RuCp2*": [{"step": "RuCp2* → Ru(cyclo[CCHCHCHCH])(Cp)* + H*", "values": "as above"}, {"step": "RuCp2* + O* → Ru(cyclo[CCHCHCHCH])(Cp)* + OH*", "rev-vdW-DF2": [-2.41, 1.05, 3.1, 4.8, 6.0], "r²SCAN+rVV10": [-2.58, 1.08, 2.8, 4.5, 5.7], "optB88-vdW": [-2.37, 1.12, 2.4, 4.2, 5.5], "RPBE": [-1.64, 1.25, 1.0, 3.0, 4.5], "bonds_at_the_saddle": "C–H 1.44 Å, H–O 1.28 Å", "log10_prefactor": 14.0}, {"step": "RuCp2* → RuCp2(g)", "rev-vdW-DF2": [1.32, 1.32, 2.4, 4.8, 6.4], "r²SCAN+rVV10": [1.63, 1.63, -0.9, 2.1, 4.1], "optB88-vdW": [1.25, 1.25, 3.2, 5.4, 7.0], "RPBE": [-0.31, 0.0, 13.0, 13.1, 13.1], "log10_prefactor": 16.4}], "O2*": [{"step": "O2* → 2 O*", "note": "Its lowest proposed path had no saddle. Any further barrier is the height of a pose on that path over the lowest one.", "rev-vdW-DF2": [-3.86, 0.0, 13.0, 13.1, 13.1], "r²SCAN+rVV10": [-4.11, 0.0, 13.0, 13.1, 13.1], "optB88-vdW": [-3.81, 0.0, 13.0, 13.1, 13.1], "RPBE": [-3.61, 0.0, 13.0, 13.1, 13.1], "log10_prefactor": 13.1}, {"step": "O2* → O2(g)", "rev-vdW-DF2": [2.42, 2.42, -9.1, -4.7, -1.7], "r²SCAN+rVV10": [2.37, 2.37, -8.6, -4.3, -1.3], "optB88-vdW": [2.47, 2.47, -9.6, -5.1, -2.0], "RPBE": [1.76, 1.76, -2.1, 1.1, 3.3], "log10_prefactor": 16.6}], "(Cp)*": [{"step": "(Cp)* → cyclo[CCHCHCHCH]* + H*", "values": "as above"}, {"step": "(Cp)* → CHCHCHCHCH*", "rev-vdW-DF2": [-0.06, 0.56, 7.4, 8.4, 9.1], "r²SCAN+rVV10": [-0.18, 0.58, 7.2, 8.2, 8.9], "optB88-vdW": [0.01, 0.6, 7.0, 8.1, 8.8], "RPBE": [-0.07, 0.58, 7.2, 8.2, 9.0], "bonds_at_the_saddle": "C–C 1.94 Å", "log10_prefactor": 13.3}, {"step": "(Cp)* + O* → cyclo[CCHCHCHCH]* + OH*", "rev-vdW-DF2": [0.6, 1.48, -1.7, 0.9, 2.7], "r²SCAN+rVV10": [0.57, 1.55, -2.4, 0.3, 2.3], "optB88-vdW": [0.61, 1.45, -1.4, 1.2, 3.0], "RPBE": [0.64, 1.44, -1.3, 1.3, 3.1], "bonds_at_the_saddle": "C–H 1.45 Å, H–O 1.19 Å", "log10_prefactor": 13.9}]}, "the_precursor_alone": {"about": "One dose and purge of the precursor on the clean face at 400 °C, in rev-vdW-DF2's simulation.", "gases_given_off_less_taken_up_per_nm2": {"H2(g)": 4.5, "RuCp2(g)": -1.8}, "left_on_each_nm2": {"CCHCHC*": 4.4, "C2*": 0.072}, "one_of_its_routes": "RuCp2(g) → Ru(s) + 5/2 CCHCHC* + 5/2 H2(g)", "steps": [{"step": "RuCp2(g) → RuCp2*", "values": "as above"}, {"step": "RuCp2* → Ru(cyclo[CCHCHCHCH])(Cp)* + H*", "values": "as above"}, {"step": "Ru(cyclo[CCHCHCHCH])(Cp)* → Ru(Cp)* + cyclo[CCHCHCHCH]*", "values": "as above"}, {"step": "Ru(Cp)* → Ru* + (Cp)*", "values": "as above"}, {"step": "(Cp)* → cyclo[CCHCHCHCH]* + H*", "values": "as above"}, {"step": "cyclo[CCHCHCHCH]* → CHCHCHCCH*", "times": "2", "values": "as above"}, {"step": "CHCHCHCCH* → CHCCHCHC* + H*", "times": "2", "values": "as above"}, {"step": "CHCCHCHC* → CCHCHC* + CH*", "times": "2", "values": "as above"}, {"step": "CH* → C* + H*", "values": "as above"}, {"step": "CH* + C* → CHC*", "values": "as above"}, {"step": "2 CHC* → CCHCHC*", "times": "1/2", "values": "as above"}, {"step": "2 H* → H2*, with no saddle by assumption", "times": "5/2", "values": "as above"}, {"step": "H2* → H2(g)", "times": "5/2", "values": "as above"}, {"step": "Ru* → Ru(s)", "values": "as above"}]}, "by_thermodynamics": {"about": "Each reactant's most favourable overall reaction by itself or with the film, whatever its rate, among the calculated solids and this network's gases, by rev-vdW-DF2's free energy at 300 °C.", "RuCp2": {"reaction": "RuCp2(g) → Ru(s) + 15/2 C(s) + 5/2 CH4(g)", "electronic energy, and free energy at 200, 300 and 400 °C with each gas at 1 bar, in eV": {"rev-vdW-DF2": [-4.56, -5.42, -5.58, -5.74], "r²SCAN+rVV10": [-4.64, -5.5, -5.66, -5.82], "optB88-vdW": [-4.73, -5.59, -5.76, -5.91], "RPBE": [-3.37, -4.23, -4.39, -4.54]}, "agreement": "The functionals agree on the sign at 300 °C, where they differ by up to 1.37 eV, or 26% of its mean size."}, "O2": {"reaction": "Ru(s) + O2(g) → RuO2(s)", "electronic energy, and free energy at 200, 300 and 400 °C with each gas at 1 bar, in eV": {"rev-vdW-DF2": [-3.52, -2.56, -2.37, -2.18], "r²SCAN+rVV10": [-3.73, -2.77, -2.58, -2.4], "optB88-vdW": [-3.79, -2.83, -2.64, -2.45], "RPBE": [-2.5, -1.54, -1.35, -1.16]}, "agreement": "The functionals agree on the sign at 300 °C, where they differ by up to 1.29 eV, or 58% of its mean size."}}, "decomposition_in_the_gas": {"method": "Single points in Gaussian bases in our DFT code, on PBE0-D3(BJ) structures, for the single steps that a search with the learned potential OrbMol-v2 found likeliest. Saddles have transition-state theory's rates, and bonds that break without one a ceiling, from rejoining at every collision. The rates are for 10 Pa of the vapour in 100 Pa of N2, and are forward ones alone, so less is lost where the products rejoin. Surfaces, chains and routes of several steps aren't counted, and can be far faster. Against 5 measured rates of silanes' and aluminium alkyls' eliminations at high pressure, the rates were off by a mean factor of 18.1 in ωB97M-V, 19.8 in PBE0-D3(BJ) and 86.0 in r²SCAN-D4. As free-energy barriers, in ωB97M-V, 8 differences between them of over 0.2 eV (0.68 on average) were 29% off, and 100% had the right sign. So ωB97M-V missed our pass mark (tenfold, with differences under 50% off and 85% right in sign). No transition metal's rate was checked, nor the slowing at low pressure. These rates aren't in the simulation.", "RuCp2": {"fastest_at_400_°C": "RuCp2 → Ru(cyclo[CCHCHCHCH])Cp + H", "log10 of a ceiling on the calculated channels' forward rate per second at 200, 300 and 400 °C": {"ωB97M-V": [-35.8, -26.4, -19.7], "PBE0-D3(BJ)": [-33.4, -24.4, -18.0], "r²SCAN-D4": [-32.1, -23.3, -17.1], "ωB97M(2)": [-35.1, -25.8, -19.2], "CCSD(T)": [-34.8, -25.5, -19.0]}}, "O2": {"fastest_at_400_°C": "O2 → 2 O", "log10 of a ceiling on the calculated channels' forward rate per second at 200, 300 and 400 °C": {"ωB97M-V": [-48.3, -38.7, -32.0], "PBE0-D3(BJ)": [-49.1, -39.4, -32.5], "r²SCAN-D4": [-51.4, -41.2, -34.1], "ωB97M(2)": [-47.9, -38.4, -31.7], "CCSD(T)": [-45.8, -36.6, -30.2]}}}}, "simulated_growth": {"about": "Simulated every 25 °C. Growth is the metal's atoms a nm² in the last cycle, and counts from 0.15. It's unlimited, as in chemical vapour deposition, if it's over 30 or if a dose of the precursor by itself still deposits over a quarter as much after 200 to 1,900 s of it, on the shared steps, which lack any traps or routes that this cycle's add. That deposit may then still be changing, by tenfold or more. What one reactant deposits otherwise is named at about that share, and etching is a net loss of the metal. Such rates assume an endless supply of gas. Self-limited growth needn't be saturated, since the cycle may clear the residues that stop a reactant by itself. A window is where growth is self-limited, the metal's share of the deposit is within 9 at.% of the film's, the precursor doesn't go on depositing with its residues, and no foreign solid is named. One is named only if it's favoured at the end of every dose (in unlimited growth, of the precursor's), among the elements and the incomplete set of compounds, nearly all binary, that were calculated. The face also has to hold over one atom a nm² of each of its foreign elements, even if only in whole ligands, so a solid may be favoured within a window too. Of several, the one that gains most for each of its atoms is named, though another may be more stable. Wherever growth passed those tests as self-limited, up to five cycles were also run with the precursor's dose 100 times as long, and likewise with that of any co-reactant with Al or Zn. The precursor's part of a deposit is its metal, and that co-reactant's is all the rest. Unless that part was then under 4.5 atoms a nm², or under 7.5 times the usual growth, whole runs followed with the dose 10 and 100 times as long, and one that swings gives its mean. A rise from one length to the next is steep if each usual dose's length adds over 0.15 atoms a nm², and over a quarter of the usual growth. Growth doesn't count as self-limited where that part passes 45 atoms a nm² (80 for the precursor on a metal, with a co-reactant of Si or B, or with one of Al or Zn where the precursor alone deposits under 0.15) with or after a steep rise, even if it then levels off. Where the hundredfold dose gave under 45, but over 13.5 and over 22.5 times the usual growth, a dose 1,000 times as long was run too, which counts only if its own rise is steep. All those runs start from the clean face, which a longer dose can poison sooner, so a rise can be missed. The amounts are given up to 400 °C, and not for the further runs. All four functionals put every checked deposition from a halide, a carbonyl or RuO4 too far uphill, by about half of its enthalpy's mean size, so a lack of growth, or etching, may be false even where they agree.", "doubt": "The precursor's carbon has no sink in the model's main runs, so any that stays shuts the face, and limits the growth by assumption. A lack of deposition by the precursor alone, or a window's upper end, is therefore no sign that it's stable. In the other limit, if its carbon can also become graphite with no barrier, which may be too easy, the precursor alone first goes on depositing at 325 °C in rev-vdW-DF2. Only bare C atoms and chains become graphite, so any other fragments can jam the face, and delay that by over 100 K. RuO3 leaves as fast as its vapour pressure in the model allows at 625 to 650 °C in r²SCAN+rVV10. That rate is an upper bound, and the pressure can be several powers of ten off, so any etching, onset or end of growth there is unsure. Up to 400 °C the film is etched as RuO4 in only some functionals (325 to 400 °C in RPBE), so that may be their error. Near or below the simulated amounts of O*, DFT's layers rebuild the face or react, so their saturation is unsure, and a real face may go on reacting. Whether rev-vdW-DF2 has a window rests on which adsorbates are assumed to crowd each other.", "rev-vdW-DF2": {"outcomes": {"50 to 150 °C": "no growth of Ru, with solid RuO2 favoured", "175 °C": "self-limited growth, with solid RuO2 favoured", "200 to 225 °C": "self-limited growth", "250 to 275 °C": "no growth of Ru, with solid RuO2 favoured", "300 to 625 °C": "self-limited growth", "650 °C": "etching"}, "°C": [100, 150, 200, 250, 300, 350, 400], "Ru in a cycle": [0, 0, 1.2, 0, 2.1, 2.2, 2.6], "Ru from the precursor alone, with no sink for its carbon": [0, 0, 0, 0, 0, 0, 0], "Ru from the precursor alone, if its residues can form solids, and its carbon graphite, with no barrier": [0, 0, 0, 0, 0.011, 2.7, 3.6], "C left in broken ligands by its first dose": [16, 17, 17, 18, 18, 18, 18], "at_150_°C_where_the_cycles_give_no_growth": {"left_on_each_nm2": {"O*": 15, "CCHCHC*": 3.3, "RuO(Cp)*": 0.59}, "most_limiting_step": "The face is still slowly filling with C, of which the doses remove less than they bring."}}, "r²SCAN+rVV10": {"outcomes": {"50 to 175 °C": "no growth of Ru, with solid RuO2 favoured", "200 °C": "self-limited growth, with solid RuO2 favoured", "225 to 275 °C": "self-limited growth", "300 °C": "no growth of Ru, with solid RuO2 favoured", "325 to 650 °C": "self-limited growth"}, "°C": [100, 150, 200, 250, 300, 350, 400], "Ru in a cycle": [0, 0, 0.72, 1.9, 0, 2.1, 2.3], "Ru from the precursor alone, with no sink for its carbon": [0, 0, 0, 0, 0, 0, 0], "Ru from the precursor alone, if its residues can form solids, and its carbon graphite, with no barrier": [0, 0, 0, 0, 0, 0.19, 2.9], "C left in broken ligands by its first dose": [16, 17, 17, 17, 18, 18, 18], "at_175_°C_where_the_cycles_give_no_growth": {"left_on_each_nm2": {"O*": 15, "CCHCHC*": 4.1, "RuO(Cp)*": 0.18}, "most_limiting_step": "The face is still slowly filling with C, of which the doses remove less than they bring."}}, "optB88-vdW": {"outcomes": {"50 to 175 °C": "no growth of Ru, with solid RuO2 favoured", "200 °C": "self-limited growth", "225 to 275 °C": "no growth of Ru, with solid RuO2 favoured", "300 to 600 °C": "self-limited growth", "625 to 650 °C": "etching"}, "°C": [100, 150, 200, 250, 300, 350, 400], "Ru in a cycle": [0, 0, 0.66, 0, 2.1, 2.3, 2.6], "Ru from the precursor alone, with no sink for its carbon": [0, 0, 0, 0, 0, 0, 0], "Ru from the precursor alone, if its residues can form solids, and its carbon graphite, with no barrier": [0, 0, 0, 0, 0, 2.7, 5.4], "C left in broken ligands by its first dose": [16, 16, 18, 18, 18, 18, 18], "at_175_°C_where_the_cycles_give_no_growth": {"left_on_each_nm2": {"O*": 14, "CCHCHC*": 3.8, "RuO(Cp)*": 0.3}, "most_limiting_step": "Ru(Cp)* → Ru* + (Cp)*, in the dose and purge of RuCp2. Its barrier on the bare face is 0.83 eV. Made ten times faster both ways, it raises the growth a few cycles later from 0.004 to 0.033, the most of 3 tried that pile up no residue. Over the last 20 of 200 more cycles the mean growth is 0.037 with that haste, and 0.002 without. It makes a bare adatom, which real growth may not need."}}, "RPBE": {"outcomes": {"50 to 250 °C": "no growth of Ru, with solid RuO2 favoured", "275 to 650 °C": "etching"}, "°C": [100, 150, 200, 250, 300, 350, 400], "Ru in a cycle": [0, 0, 0, -0.0056, -0.25, -0.37, -0.65], "Ru from the precursor alone, with no sink for its carbon": [0, 0, 0, 0, 0, 0, 0], "Ru from the precursor alone, if its residues can form solids, and its carbon graphite, with no barrier": [0, 0, 0, 0, 0, 0, 0], "C left in broken ligands by its first dose": [0, 0, 0, 0, 0, 0, 0], "at_250_°C_where_the_cycles_give_no_growth": {"left_on_each_nm2": {"O*": 10}}}, "rev-vdW-DF2, if every adsorbate crowds every other": {"50 to 100 °C": "no growth of Ru, with solid RuO2 favoured", "125 to 400 °C": "no growth of Ru, with solid C favoured", "425 to 475 °C": "self-limited growth, with solid C favoured", "500 °C": "etching, with solid RuO2 favoured", "525 to 650 °C": "etching"}}, "one_simulated_cycle": {"about": "Cycle 3 of rev-vdW-DF2's simulation at 325 °C, on each nm². Only the largest amounts are given.", "doses": [{"dose": "RuCp2", "gases_given_off_less_taken_up": {"H2(g)": 5.3, "CO2(g)": 2.2, "RuCp2(g)": -2.1, "CO(g)": 1.3, "H2O(g)": 0.85}, "left_after_its_purge": {"O*": 6.1, "CCHCHC*": 4.3, "C*": 0.13}}, {"dose": "O2", "gases_given_off_less_taken_up": {"O2(g)": -23, "CO2(g)": 17, "H2O(g)": 4.3}, "left_after_its_purge": {"O*": 13}}]}, "simulated_window_up_to_400_°C": {"rev-vdW-DF2": "200 to 225 and 300 to 400 °C", "r²SCAN+rVV10": "225 to 275 and 325 to 400 °C", "optB88-vdW": "200 and 300 to 400 °C", "RPBE": "none", "agreement": "The functionals disagree on whether there is one.", "rev-vdW-DF2, if every adsorbate crowds every other": "none", "what the precursor's own deposition leaves of each window if its carbon can also become graphite with no barrier": {"rev-vdW-DF2": "200 to 225 and 300 °C", "r²SCAN+rVV10": "225 to 275 and 325 to 350 °C", "optB88-vdW": "200 and 300 °C"}, "caveat": "Within rev-vdW-DF2's window, a long dose of the precursor by itself favours solid C. It might go on decomposing on that solid, which the model can't show, so a real window may end far lower.", "solids_within_a_cycle": "At 325 °C rev-vdW-DF2 favours solid C after RuCp2, by 0.74 eV an atom; and RuO2 after O2, by 0.66 eV an atom. The model keeps such atoms on top, for another dose to remove, so a real film may be less pure, or that solid.", "self-limited growth, without the window's other conditions": {"rev-vdW-DF2": "175 to 225 and 300 to 400 °C", "r²SCAN+rVV10": "200 to 275 and 325 to 400 °C", "optB88-vdW": "200 and 300 to 400 °C", "RPBE": "none"}}}